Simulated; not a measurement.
{"material": "amorphous Si₀.₉B₀.₁O₁.₉₅ on InAs", "family": "amorphous insulators on silicon, germanium and other cubic channels", "design": {"channel": "InAs", "host": "Si", "guest": "B", "share": 0.1, "nitrogen": 0}, "what": "one cell of amorphous Si₀.₉B₀.₁O₁.₉₅", "formula": "B4O78Si36", "method": "Quenched from the melt with the learned potential PET-MAD, which also gave the vibrations, and relaxed with its cell in r²SCAN (our DFT code). The gap with vibrations is from one snapshot, so its difference from the gap at rest is noisy. A gap is at Γ. It passes over one filled level for every 20 anions, and up to as many empty ones that are spread over fewer than ten atoms. The optical permittivity is from r²SCAN in VASP.", "check_against_measurements": {"summary": "This method failed its check, against internal photoemission from one group on 12 channels and photoemission from seven groups on silicon. Between channels, a change in the insulator's conduction edge over the channel's valence edge was 0.68 eV off (root mean square), where 0.5 was allowed and predicting no change gives 0.70. A change of insulator was 0.69 eV off for electrons, against 0.64, and 0.87 for holes, against 0.92. Without silica, both were about twice as far off as predicting no change. Against internal photoemission, the conduction edges of insulators other than silica lay 0.5 eV too low on silicon, on average, and 0.5 eV too high on germanium. Barriers for holes were 0.7 eV too high on average, and Al₂O₃'s and HfO₂'s on silicon 0.9 to 2.3 eV too high. Nine of the alloy channels weren't compared, SiGe among them. The channel's gap, which the barrier for electrons subtracts, is unchecked, as are the density, the permittivity and the bonds.", "properties": {}}, "caveats": ["By our own rule, a cell is partly crystallised if its cations' strongest Bragg peak is over half a perfect crystal's. Glassy ones have 0.15 to 0.4 of it, and some lie between.", "The hybrid's gaps of these glasses can miss those of real films by about 2 eV either way. Silica's is 9.9 eV against a measured 8.9 (Afanas'ev and Stesmans, 2000)."], "quench_ps": 13.8, "partly_crystallised": false, "density_g_cm3": 2.231, "optical_permittivity_zz": 2.153, "gap_ev": {"r2scan": 6.315, "hse06": 7.45, "dielectric_dependent_pbe0": 10.461, "dielectric_dependent_pbe0_with_vibrations": 10.201}, "cations": {"B": {"anions_around": 3.0, "median_bond_angstrom": 1.37}, "Si": {"anions_around": 4.0, "median_bond_angstrom": 1.62}}, "largest_force_left_ev_angstrom": 0.036, "structure_from_learned_potential": {"lattice_angstrom": [[11.823, 0.0, 0.0], [0.0, 11.823, 0.0], [0.0, 0.0, 11.823]], "sites_fractional": [["O", 0.4211, 0.8607, 0.2425], ["O", 0.0494, 0.5373, 0.3496], ["O", 0.8458, 0.501, 0.2234], ["O", 0.4914, 0.6912, 0.67], ["Si", 0.3835, 0.9343, 0.6961], ["Si", 0.154, 0.9138, 0.4295], ["Si", 0.94, 0.4597, 0.3162], ["Si", 0.6107, 0.5248, 0.9827], ["O", 0.3671, 0.3838, 0.1856], ["O", 0.1941, 0.0256, 0.8017], ["O", 0.9815, 0.3329, 0.002], ["Si", 0.595, 0.146, 0.7194], ["O", 0.3949, 0.1734, 0.4655], ["O", 0.7612, 0.6506, 0.7192], ["Si", 0.7888, 0.3422, 0.4784], ["Si", 0.8763, 0.2557, 0.9565], ["Si", 0.5371, 0.7782, 0.5735], ["O", 0.2806, 0.6006, 0.0169], ["O", 0.3409, 0.0549, 0.6421], ["Si", 0.2352, 0.1508, 0.8473], ["O", 0.2022, 0.0373, 0.4652], ["Si", 0.1524, 0.6174, 0.063], ["O", 0.3559, 0.1565, 0.917], ["Si", 0.4449, 0.5649, 0.647], ["O", 0.2023, 0.3297, 0.0668], ["O", 0.3077, 0.5697, 0.6405], ["Si", 0.1632, 0.8659, 0.0393], ["O", 0.7215, 0.5432, 0.9063], ["O", 0.3984, 0.7804, 0.0648], ["O", 0.0125, 0.1332, 0.3401], ["O", 0.87, 0.2909, 0.8251], ["O", 0.7748, 0.8713, 0.7528], ["O", 0.5928, 0.0585, 0.8232], ["Si", 0.0685, 0.2298, 0.2645], ["O", 0.2066, 0.2297, 0.5641], ["O", 0.0493, 0.9236, 0.3385], ["O", 0.1409, 0.5499, 0.8037], ["O", 0.6539, 0.3736, 0.4826], ["O", 0.0539, 0.5809, 0.9772], ["Si", 0.0928, 0.2583, 0.029], ["Si", 0.6699, 0.2445, 0.1222], ["Si", 0.5738, 0.4725, 0.4298], ["O", 0.5486, 0.2149, 0.0635], ["Si", 0.1807, 0.8874, 0.7908], ["O", 0.6552, 0.5386, 0.1105], ["O", 0.4176, 0.5962, 0.1934], ["O", 0.8437, 0.3249, 0.6022], ["O", 0.6748, 0.7835, 0.5666], ["Si", 0.4023, 0.6441, 0.0638], ["O", 0.5206, 0.2553, 0.76], ["Si", 0.176, 0.5413, 0.6708], ["Si", 0.561, 0.3816, 0.7952], ["Si", 0.4355, 0.1406, 0.0317], ["O", 0.8334, 0.936, 0.9726], ["O", 0.9937, 0.3423, 0.2721], ["O", 0.236, 0.2562, 0.758], ["O", 0.9191, 0.9993, 0.171], ["O", 0.8661, 0.4426, 0.429], ["Si", 0.2814, 0.2815, 0.1695], ["B", 0.361, 0.8558, 0.144], ["O", 0.4598, 0.4416, 0.3626], ["Si", 0.8131, 0.6185, 0.842], ["O", 0.0637, 0.179, 0.1372], ["Si", 0.7636, 0.8546, 0.8903], ["O", 0.4218, 0.9311, 0.8276], ["O", 0.4756, 0.7644, 0.4489], ["O", 0.0646, 0.8283, 0.7447], ["O", 0.6682, 0.3508, 0.2102], ["O", 0.2533, 0.5225, 0.3327], ["Si", 0.9522, 0.0149, 0.3023], ["O", 0.1294, 0.1791, 0.9271], ["O", 0.2667, 0.844, 0.3919], ["O", 0.7266, 0.1762, 0.7075], ["Si", 0.403, 0.8596, 0.3776], ["Si", 0.5075, 0.093, 0.4695], ["O", 0.9042, 0.7681, 0.5994], ["O", 0.4761, 0.4741, 0.743], ["B", 0.0439, 0.5638, 0.8646], ["O", 0.0942, 0.6374, 0.6126], ["O", 0.9367, 0.5627, 0.8187], ["O", 0.6874, 0.3933, 0.7425], ["O", 0.4916, 0.8955, 0.6252], ["O", 0.1281, 0.7478, 0.0993], ["Si", 0.9332, 0.0041, 0.0357], ["Si", 0.7794, 0.7713, 0.6564], ["Si", 0.0401, 0.7649, 0.6225], ["B", 0.1474, 0.5355, 0.287], ["Si", 0.7385, 0.1262, 0.3369], ["Si", 0.5334, 0.9621, 0.8996], ["O", 0.721, 0.143, 0.2005], ["O", 0.275, 0.8505, 0.6964], ["O", 0.1614, 0.4077, 0.6387], ["O", 0.3485, 0.1666, 0.1352], ["Si", 0.2851, 0.1223, 0.5335], ["O", 0.4874, 0.0132, 0.0194], ["O", 0.4527, 0.976, 0.426], ["Si", 0.7087, 0.4826, 0.2214], ["O", 0.6541, 0.5358, 0.3366], ["O", 0.7985, 0.2327, 0.3983], ["O", 0.0584, 0.9505, 0.0164], ["O", 0.758, 0.2764, 0.0212], ["O", 0.2028, 0.2588, 0.2815], ["B", 0.201, 0.2998, 0.6557], ["O", 0.558, 0.1021, 0.5964], ["O", 0.6117, 0.1156, 0.3858], ["O", 0.8253, 0.0202, 0.3597], ["O", 0.8195, 0.7325, 0.9175], ["Si", 0.7839, 0.2986, 0.7208], ["O", 0.6285, 0.8656, 0.9203], ["O", 0.5034, 0.6102, 0.9785], ["Si", 0.3735, 0.4904, 0.2699], ["O", 0.0979, 0.8454, 0.5309], ["O", 0.5214, 0.5382, 0.5362], ["O", 0.208, 0.8348, 0.9135], ["O", 0.9147, 0.1265, 0.9773], ["O", 0.2637, 0.917, 0.1213], ["O", 0.1348, 0.54, 0.173], ["O", 0.5629, 0.4055, 0.9311]]}, "structure_after_r2scan": {"lattice_angstrom": [[11.458, 0.396, -0.284], [0.396, 12.41, -0.078], [-0.284, -0.078, 12.07]], "sites_fractional": [["O", 0.4341, 0.8498, 0.2515], ["O", 0.0477, 0.5207, 0.3427], ["O", 0.8396, 0.4797, 0.233], ["O", 0.4917, 0.6946, 0.6671], ["Si", 0.3853, 0.949, 0.7004], ["Si", 0.1498, 0.9196, 0.4446], ["Si", 0.9432, 0.4413, 0.3225], ["Si", 0.6125, 0.5225, 0.9712], ["O", 0.3787, 0.3464, 0.2009], ["O", 0.1739, 0.0412, 0.7979], ["O", 0.9617, 0.3228, 0.0167], ["Si", 0.5971, 0.1514, 0.7125], ["O", 0.3733, 0.1481, 0.4625], ["O", 0.7711, 0.6583, 0.7135], ["Si", 0.8001, 0.3391, 0.4839], ["Si", 0.8653, 0.2447, 0.9614], ["Si", 0.5328, 0.782, 0.5797], ["O", 0.2699, 0.5942, 0.0282], ["O", 0.3406, 0.0697, 0.6565], ["Si", 0.2175, 0.1585, 0.8446], ["O", 0.1776, 0.0363, 0.5012], ["Si", 0.14, 0.634, 0.0631], ["O", 0.3477, 0.1588, 0.9083], ["Si", 0.4505, 0.5737, 0.6402], ["O", 0.1903, 0.3253, 0.0905], ["O", 0.309, 0.5728, 0.646], ["Si", 0.1742, 0.8736, 0.029], ["O", 0.708, 0.5594, 0.8891], ["O", 0.404, 0.7472, 0.0922], ["O", 0.0114, 0.1288, 0.3347], ["O", 0.8747, 0.2668, 0.8306], ["O", 0.7871, 0.8661, 0.7549], ["O", 0.5966, 0.07, 0.8155], ["Si", 0.0725, 0.2156, 0.2657], ["O", 0.2011, 0.2382, 0.5676], ["O", 0.0382, 0.9287, 0.3553], ["O", 0.1447, 0.5456, 0.8098], ["O", 0.6674, 0.3924, 0.4928], ["O", 0.0491, 0.5795, 0.9783], ["Si", 0.0853, 0.2562, 0.0407], ["Si", 0.6537, 0.2532, 0.1162], ["Si", 0.5758, 0.4784, 0.4293], ["O", 0.5302, 0.2288, 0.0524], ["Si", 0.1771, 0.9083, 0.7856], ["O", 0.6677, 0.5332, 0.0965], ["O", 0.428, 0.5505, 0.185], ["O", 0.8593, 0.3048, 0.6045], ["O", 0.6729, 0.7878, 0.5709], ["Si", 0.4001, 0.6199, 0.0714], ["O", 0.5268, 0.2654, 0.7484], ["Si", 0.1787, 0.5428, 0.6794], ["Si", 0.5733, 0.3834, 0.7838], ["Si", 0.4308, 0.144, 0.0226], ["O", 0.8628, 0.9221, 0.9679], ["O", 0.0012, 0.3296, 0.2759], ["O", 0.2074, 0.2605, 0.7603], ["O", 0.919, 0.9976, 0.1713], ["O", 0.8854, 0.425, 0.4393], ["Si", 0.2829, 0.261, 0.1795], ["B", 0.3713, 0.8342, 0.1553], ["O", 0.4625, 0.4296, 0.3701], ["Si", 0.8115, 0.6198, 0.8376], ["O", 0.0645, 0.1719, 0.1385], ["Si", 0.7813, 0.8515, 0.889], ["O", 0.4309, 0.944, 0.8282], ["O", 0.4693, 0.7694, 0.457], ["O", 0.0656, 0.8443, 0.7361], ["O", 0.6478, 0.3591, 0.197], ["O", 0.2495, 0.4984, 0.3067], ["Si", 0.9452, 0.0198, 0.3021], ["O", 0.1213, 0.1904, 0.933], ["O", 0.2721, 0.8788, 0.3915], ["O", 0.7318, 0.1729, 0.697], ["Si", 0.4129, 0.8686, 0.3808], ["Si", 0.505, 0.09, 0.4672], ["O", 0.9067, 0.7749, 0.5937], ["O", 0.4958, 0.4817, 0.7274], ["B", 0.0446, 0.5572, 0.8677], ["O", 0.0935, 0.6434, 0.6281], ["O", 0.934, 0.549, 0.8204], ["O", 0.7036, 0.3838, 0.7384], ["O", 0.4876, 0.8984, 0.6278], ["O", 0.1196, 0.7636, 0.0638], ["Si", 0.9393, 0.0044, 0.0401], ["Si", 0.7857, 0.7738, 0.6567], ["Si", 0.0468, 0.7705, 0.622], ["B", 0.1387, 0.5387, 0.2775], ["Si", 0.7252, 0.1423, 0.3355], ["Si", 0.5478, 0.9795, 0.8937], ["O", 0.7032, 0.1587, 0.2018], ["O", 0.2742, 0.8763, 0.6951], ["O", 0.1677, 0.4162, 0.6408], ["O", 0.3435, 0.1526, 0.1249], ["Si", 0.2707, 0.1226, 0.5454], ["O", 0.505, 0.0287, 0.0113], ["O", 0.4849, 0.9702, 0.421], ["Si", 0.699, 0.4776, 0.2151], ["O", 0.6438, 0.5307, 0.3281], ["O", 0.7906, 0.2406, 0.396], ["O", 0.0759, 0.9717, 0.0243], ["O", 0.7428, 0.2712, 0.0185], ["O", 0.2121, 0.2307, 0.2878], ["B", 0.1916, 0.3068, 0.6575], ["O", 0.5552, 0.1022, 0.5943], ["O", 0.5988, 0.1365, 0.3881], ["O", 0.8158, 0.0358, 0.3535], ["O", 0.8254, 0.7272, 0.9144], ["Si", 0.7963, 0.283, 0.7177], ["O", 0.6455, 0.8822, 0.9174], ["O", 0.4895, 0.5934, 0.9746], ["Si", 0.378, 0.4609, 0.2644], ["O", 0.1128, 0.8287, 0.5272], ["O", 0.5162, 0.5527, 0.5246], ["O", 0.2189, 0.8583, 0.9047], ["O", 0.9, 0.1193, 0.9855], ["O", 0.2782, 0.9019, 0.1197], ["O", 0.1141, 0.5985, 0.1859], ["O", 0.5768, 0.4069, 0.9171]]}, "run_times": ["r²SCAN and HSE06 on the channel's crystal in our DFT code (8 atoms): 52 s on 16 vCPUs (AMD EPYC).", "melt, quench and vibrations of the glass with PET-MAD, 6 runs (118 atoms): 2,269 to 2,342 s each on 4 vCPUs (AMD EPYC).", "r²SCAN relaxation of the glass in our DFT code, 6 runs (118 atoms): 123 to 298 s each on 16 vCPUs (AMD EPYC).", "levels of the glass in our DFT code, once with HSE06 and twice with dielectric-dependent PBE0, 6 runs (118 atoms): 240 to 403 s each on 16 vCPUs (AMD EPYC, Intel Xeon).", "melt and quench of the insulator on the channel with PET-MAD, 10 runs (274 atoms): 779 to 1,994 s each on 16 vCPUs (AMD EPYC, Intel Xeon).", "r²SCAN relaxation of the stack in our DFT code, 10 runs (274 atoms): 338 to 673 s each on 16 vCPUs (AMD EPYC, Intel Xeon)."]}